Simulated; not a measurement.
{"property": "capture of carriers at a defect's level", "host": "Hf₀.₅Zr₀.₅O₂ in hafnia's polar orthorhombic form, with Hf and Zr in alternate (001) planes", "formula": "HfZrO4", "space_group": "Pc", "defect": "Fe on a site of Hf", "symbol": "Fe_Hf", "level": "(-1/-2)", "series": ["Capture at the levels of Fe_Hf in Hf₀.₅Zr₀.₅O₂ in hafnia's polar orthorhombic form, with Hf and Zr in alternate (001) planes", "Capture at the (-1/-2) level of Fe_Hf in Hf₀.₅Zr₀.₅O₂ in hafnia's polar orthorhombic form, with Hf and Zr in alternate (001) planes, alone and with a neighbouring defect", "Capture at the (-1/-2) level of defects on a site of Hf in Hf₀.₅Zr₀.₅O₂ in hafnia's polar orthorhombic form, with Hf and Zr in alternate (001) planes", "Capture at the (-1/-2) level of Fe on a cation's site, in several hosts"], "method": "Every value is calculated by DFT, and not measured, in our plane-wave PAW DFT code. Each is under its method's name: the screened hybrid HSE06; DD-r²SCAN, which is r²SCAN with a share of 1/ε∞ = 0.205 of unscreened exact exchange; the middle-range hybrid HISS; or plain r²SCAN, whose gap is too narrow. The cell has 144 sites, on r²SCAN's lattice, with one mean-value k-point and smooth cutoffs centred on 510 eV (HSE06 and HISS) and 540 eV (DD-r²SCAN and r²SCAN). Each charge's start came from a search of many sites, shapes and spins in r²SCAN and HSE06. HSE06 relaxed those starts. To find two states that a downhill path joins, one charge's structure is then given the other charge and relaxed. Each method relaxed both states at those spins, and followed each along the line through the minima, with closed shells kept unpolarised. Lower electronic states were searched for at both minima's structures, and not at the other points. The points take a looser SCF tolerance than the default, which moved a test's energy by under 0.2 meV. Where the carrier leaves its orbital on the defect, the difference of the two curves is extended as a straight line. Levels have Kumagai and Oba's correction (Phys. Rev. B 89, 195205), and count from that method's own band edges. The ions beyond the cell are added, as a second vibration that a point charge displaces, to the relaxation energies, Huang–Rhys factors, light, barriers and cross-sections. Cross-sections follow Alkauskas, Yan and Van de Walle (Phys. Rev. B 90, 075202), on each method's anharmonic curves. All take HSE06's electron–phonon coupling with the bands within 26 meV of the edge, uncorrected for the cell's charge, and a point charge's Sommerfeld factor at HSE06's harmonic mean mass. That analysis is by our own code. There is no spin–orbit coupling, dispersion term, vibrational entropy or narrowing of the gap by vibrations.", "lab_check": {"result": "This kind missed most of the marks that were set before it was compared with measurements. Only its levels passed. The figures are HSE06's, mostly for Si, Ge and GaN, and no gate oxide or silicon nitride was checked.", "levels": "Passed in HSE06 and DD-r²SCAN, and missed in the other two. 55 of 57 were found, and missed by 0.13 eV on average (10% of the gap), and by up to 0.67. DD-r²SCAN's missed by 0.13, HISS's by 0.18 and r²SCAN's by 0.28. Differences within a host missed by 0.14 eV, which is 90% of their mean size, though those over 0.2 eV had the right sign in 93% of pairs. The only three in oxides (Ga₂O₃ and ZnO) were all about 0.4 eV too shallow (34 to 71% of their depth). HSE06's gaps of GaN and AlN are 8% too narrow, and the other hybrids' 5 to 16% too wide. Oxides' gaps may be further off.", "relaxation_energies": "Missed. 20 were too large by 0.17 eV on average (53% of the measured mean), as an offset and not a factor, and the other hybrids' were larger still. In GaN about 0.07 eV of that comes from how the measured ones are defined. Changes within a host were good to 28%, and those over 0.1 eV had the right sign in 96% of pairs. Ten phonon energies were 37% too low, largely as they leave out the ions beyond the cell.", "light": "Missed. All 16 energies were too low, by 0.45 eV on average (17%; DD-r²SCAN's missed by 12% and HISS's by 11%) and by up to 1.3 in ZnO, though changes over 0.2 eV within a host all had the right sign. Ten widths in GaN were within 11% on average, but their order was unreliable.", "cross_sections": "Missed badly. 30 of 44 got a value. The 16 that release under three times their relaxation energy were off by a median factor of 10, and by up to 10⁵. The other 14 were off by a median factor of about 6,000, and by up to 10¹⁰ or more, nearly all too low, as were all 7 at attractive centres.", "barriers": "Missed. The cross-sections' own had a value for only 11, which missed by 0.02 eV on average, or as much as their size. Of the 16 classical barriers on the curves, 8 were under 0.1 eV, and the rest were 0.12 to 2.3 eV. So a high barrier or a small cross-section here doesn't show that the real capture is slow."}, "known_error": "A random sample, of 69 levels of 25 defects, was repeated in HSE06 in a cell about twice as large, at one k-point. In gaps over 2 eV the levels moved by 0.3% of the gap on average, the relaxation energies by 1.5% of their mean and the barriers by 5% of theirs. In narrower gaps those were 1.3%, 7% and 27%, the last mostly in a few cases. Cross-sections typically moved under twofold, but at worst by over 10⁵ (in Ge). By the later, fuller set of those repeats, about one in nine distances between the minima, and one in seven Huang–Rhys factors, moved by 10% or more. Searching 26 crossings in all coordinates changed their barriers by about 20% of their mean, and lowered 5 by over 0.1 eV. In a small cell, VASP's HSE06 repeated 172 sums of the two relaxation energies to 0.3% of their mean in the wider gaps, and to 0.5% in the narrower. In one more it ended in another electronic state, and was 55% higher. A barrier that rests on an extended curve is rough. Searching 47 defects again, with three times the random moves, found a state that was over 0.1 eV lower at 5 of their 154 stable charges (3%), all in oxides.", "definitions": "Q is the mass-weighted distance along the straight line from the higher charge's minimum (x = 0) to the lower's (x = 1). A charge's relaxation energy is its energy at the other's structure above its own minimum. Its phonon energy is from the cell's curvature along Q about that minimum, and its Huang–Rhys factor counts the phonons in its relaxation. A barrier on the curves is the least classical energy at which the two states meet, with the carrier at its band's edge. Tunnelling or a crossing off the line can make a real activation energy far lower, and a repulsive centre's field adds to it. Marcus's is (released − λ)²/4λ, for the mean relaxation energy λ, where the two are within twofold. A capture is inverted if it releases more than the final charge's relaxation energy. Light's energies are vertical ones, between the level and that band's edge. They're given where they lie in the gap and both charges keep the carrier on the defect, and don't show that it glows. A width is at half height, for a Gaussian. It takes one vibration along the line for all those in the cell, and so is narrower than they would give wherever soft and stiff ones both take part. A cross-section is for direct capture by many phonons alone, into one final structure, and is the coefficient over √(3kT/m), with the density-of-states mass. It leaves out capture through excited or hydrogen-like states, other vibrations, Auger capture and light, so a real one can be far larger. The carrier is taken to be in its band, though many oxides trap holes by themselves. A host's atom between the sites, with an empty site beside it, has sometimes just swung aside by about 1 Å, with its bonds whole. A small v is a vacancy.", "notes_with_values_in_HSE06_unless_they_name_another_method": ["In this host HSE06 traps a hole with no defect, about 0.35 eV from its band's edge. So a defect binds one only by as much as its level is deeper than that."], "band_gap_eV": {"HSE06": 5.62, "DD-r²SCAN": 6.33, "HISS": 6.49, "r²SCAN": 4.47}, "level_above_valence_band_eV": {"HSE06": 3.37, "DD-r²SCAN": 3.87, "HISS": 3.65, "r²SCAN": 2.94}, "distance_between_the_minima_u½Å": {"HSE06": 1.64, "DD-r²SCAN": 1.68, "HISS": 1.71, "r²SCAN": 1.49}, "longest_move_of_an_atom_Å": {"HSE06": 0.17, "DD-r²SCAN": 0.18, "HISS": 0.18, "r²SCAN": 0.16}, "part_of_each_relaxation_energy_from_ions_beyond_the_cell_eV": 0.29, "states": [{"charge": -1, "net_spin_μB": 5, "structure_in_HSE06": "One Fe lies on a 7-fold site of Hf, with 6 O at 1.96 to 2.23 Å.", "relaxation_energy_eV": {"HSE06": 0.98, "DD-r²SCAN": 1.01, "HISS": 1.09, "r²SCAN": 0.84}, "phonon_energy_meV": {"HSE06": 49, "DD-r²SCAN": 49, "HISS": 50, "r²SCAN": 47}, "Huang_Rhys_factor": {"HSE06": 18.0, "DD-r²SCAN": 18.0, "HISS": 19.0, "r²SCAN": 15.0}}, {"charge": -2, "net_spin_μB": 4, "structure_in_HSE06": "One Fe lies on a 7-fold site of Hf, with 7 O at 2.07 to 2.53 Å.", "relaxation_energy_eV": {"HSE06": 0.98, "DD-r²SCAN": 1.01, "HISS": 1.09, "r²SCAN": 0.82}, "phonon_energy_meV": {"HSE06": 45, "DD-r²SCAN": 45, "HISS": 47, "r²SCAN": 45}, "Huang_Rhys_factor": {"HSE06": 19.0, "DD-r²SCAN": 19.0, "HISS": 21.0, "r²SCAN": 15.0}}], "electron_capture": {"reaction": "Fe_Hf(-1) + e⁻ → Fe_Hf(-2)", "centre": "repulsive", "energy_released_eV": {"HSE06": 2.25, "DD-r²SCAN": 2.46, "HISS": 2.85, "r²SCAN": 1.52}, "barrier_rests_on_an_extended_curve_in": "HSE06 and DD-r²SCAN", "Marcus's_barrier_eV": {"HSE06": 0.41, "DD-r²SCAN": 0.52, "HISS": 0.71, "r²SCAN": 0.15}, "emitted_light_eV": {"HSE06": 1.27, "DD-r²SCAN": 1.45, "HISS": 1.76, "r²SCAN": 0.7}, "its_width_at_0_K_eV": {"HSE06": 0.56, "DD-r²SCAN": 0.56, "HISS": 0.59, "r²SCAN": 0.51}, "absorbed_light_that_frees_the_carrier_eV": {"HSE06": 3.23, "DD-r²SCAN": 3.47, "HISS": 3.93, "r²SCAN": 2.36}, "direct_multiphonon_cross_section_at_300_K_cm²": {"HSE06": 1.1e-21, "DD-r²SCAN": 1.3e-22, "HISS": 4.7e-24, "r²SCAN": 1.9e-19}, "its_range_among_the_hybrids_in_decades": 2.4, "in_HSE06": {"coupling_eV_per_u½Å": 0.0077, "coupling_taken_at": "Fe_Hf(-2)", "Sommerfeld_factor_at_300_K": 0.015, "coefficient_at_300_K_cm³_per_s": 9.5e-15, "cross_section_cm²": {"150 K": 1.1e-22, "450 K": 6.7e-21}, "its_activation_energy_near_300_K_eV": 0.11}}, "hole_capture": {"reaction": "Fe_Hf(-2) + h⁺ → Fe_Hf(-1)", "centre": "attractive", "energy_released_eV": {"HSE06": 3.37, "DD-r²SCAN": 3.87, "HISS": 3.65, "r²SCAN": 2.94}, "Marcus's_barrier_eV": {"HSE06": 1.45, "DD-r²SCAN": 2.01, "HISS": 1.5, "r²SCAN": 1.35}, "emitted_light_eV": {"HSE06": 2.39, "DD-r²SCAN": 2.86, "HISS": 2.56, "r²SCAN": 2.11}, "its_width_at_0_K_eV": {"HSE06": 0.55, "DD-r²SCAN": 0.55, "HISS": 0.57, "r²SCAN": 0.51}, "absorbed_light_that_frees_the_carrier_eV": {"HSE06": 4.35, "DD-r²SCAN": 4.88, "HISS": 4.74, "r²SCAN": 3.76}, "doubts_on_the_cross_section": "In HSE06 the capture releases over three times its relaxation energy, where one vibration gives far too little, and other routes usually take over. The coupling is that of one of several orbitals of nearly the same energy, so the carrier's own may differ. An attractive centre often captures much faster through its hydrogen-like states.", "direct_multiphonon_cross_section_at_300_K_cm²": {"HSE06": "under 1e-24", "DD-r²SCAN": "under 1e-24", "HISS": "under 1e-24", "r²SCAN": 3.9e-24}, "in_HSE06": {"coupling_eV_per_u½Å": 0.026, "coupling_taken_at": "Fe_Hf(-1)", "Sommerfeld_factor_at_300_K": 18.0}}, "agreement_between_methods": {"the_level_lies": {"in the gap's upper half": "HSE06, DD-r²SCAN, HISS and r²SCAN"}, "the_lower_barrier_on_the_curves_is": {"the electron's": "HSE06, DD-r²SCAN, HISS and r²SCAN"}, "the_electron's_capture_is": {"inverted": "HSE06, DD-r²SCAN, HISS and r²SCAN"}, "the_hole's_capture_is": {"inverted": "HSE06, DD-r²SCAN, HISS and r²SCAN"}, "range_of_λ_among_the_hybrids_as_percent_of_its_mean": 11}, "atoms_in_HSE06": {"orbital_that_takes_the_carrier": "By Löwdin's projections at x = 0.5 and one k-point, which can make like atoms differ, it has 92% on Fe1 (mostly d), and 0% on the half of the atoms that is furthest from the defect.", "bonds_and_near_distances_that_change_most_Å_from_-1_to_-2": ["O2–Fe1 2.008 → 2.178", "O5–Fe1 2.170 → 2.331", "O3–Fe1 2.067 → 2.172", "O1–Fe1 1.965 → 2.067", "O5–Hf1 2.240 → 2.145", "Zr1–O1 2.141 → 2.051"], "columns": "atom | place at x = 0, in Å from the defect's middle | move to x = 1, in Å | moments at x = 0 and 1, in μB | Bader charges likewise", "nearest_atoms": ["Fe1 | 0.00 0.00 0.00 | -0.05 0.03 -0.02 | 4.25 3.67 | 1.97 1.50", "O1 | -0.98 -1.50 -0.81 | -0.06 -0.09 -0.05 | 0.14 0.05 | -1.34 -1.36", "O2 | 0.45 -0.91 1.73 | 0.01 0.00 0.14 | 0.12 0.04 | -1.33 -1.34", "O3 | 1.65 -0.93 -0.83 | 0.04 -0.02 -0.05 | 0.10 0.04 | -1.34 -1.36", "O4 | -1.44 1.07 1.10 | -0.09 0.03 0.06 | 0.08 0.04 | -1.36 -1.36", "O5 | 0.93 1.44 -1.33 | 0.12 0.11 -0.07 | 0.08 0.03 | -1.37 -1.38", "O6 | 1.19 1.46 1.20 | 0.00 0.03 0.01 | 0.06 0.04 | -1.36 -1.37", "O7 | -1.79 1.22 -1.46 | 0.02 -0.01 0.01 | 0.02 0.02 | -1.34 -1.35", "Hf1 | 2.52 2.44 -0.10 | 0.00 -0.01 -0.01 | 0.01 0.01 | 2.78 2.77", "Zr1 | -0.41 -2.54 -2.59 | -0.02 0.01 0.02 | 0.01 0.01 | 2.74 2.73"]}, "curves_in_HSE06": {"columns": "x | Q in u½Å | the cell's energy in eV above its own minimum, of Fe_Hf(-1) | of Fe_Hf(-2). Brackets mark a point that the curve leaves out, as one charge's electrons are changing their state there or before it, and a dash one that wasn't obtained.", "points": ["-1.68 | -2.77 | 2.624 | –", "-1.27 | -2.09 | 1.421 | –", "-0.86 | -1.41 | 0.619 | (2.485)", "-0.44 | -0.72 | 0.152 | 1.464", "0.00 | 0.00 | 0.000 | 0.694", "0.25 | 0.41 | 0.046 | 0.385", "0.50 | 0.82 | 0.181 | 0.169", "0.75 | 1.23 | 0.398 | 0.042", "1.00 | 1.64 | 0.692 | 0.000", "1.46 | 2.39 | 1.413 | 0.135", "1.96 | 3.23 | 2.475 | 0.593", "2.49 | 4.10 | 3.844 | 1.394", "3.05 | 5.02 | 5.576 | 2.594"]}, "host_crystal": {"primitive_cell_Å": ["0.0000 5.0511 0.0000", "-0.0077 0.0000 5.0781", "5.2654 0.0000 -0.0080"], "supercell_matrix": [[-2, 1, -1], [1, -2, -1], [-1, -2, 1]], "nearest_image_Å": 12.5, "means_over_directions_in_r²SCAN": {"optical_permittivity": 4.88, "static_permittivity": 23.6, "mean_longitudinal_optical_phonon_meV": 83}, "masses_of_one_band_and_valley_in_HSE06": {"electron": {"density_of_states": 1.8, "harmonic_mean": 1.8}, "hole": {"density_of_states": 2.5, "harmonic_mean": 1.7}}}, "run_times": ["HSE06 relaxation and search for lower electronic states in our DFT code, 3 runs (144 atoms): 35 to 69 s each on one H100.", "HSE06 in our DFT code: both charges' relaxations, the points of both curves, and the searches for lower electronic states (144 atoms): 324 s on one H100.", "HSE06 relaxation of the perfect supercell, and band edges in the primitive cell, in our DFT code (144 atoms): 24 s on one H200.", "HSE06 electron–phonon couplings with the band edges in our DFT code (144 atoms): 206 s on one H100.", "DD-r²SCAN in our DFT code: both charges' relaxations, the points of both curves, and the searches for lower electronic states (144 atoms): 382 s on one H100.", "DD-r²SCAN relaxation of the perfect supercell, and band edges in the primitive cell, in our DFT code (144 atoms): 24 s on one H200.", "HISS in our DFT code: both charges' relaxations, the points of both curves, and the searches for lower electronic states (144 atoms): 411 s on one H100.", "HISS relaxation of the perfect supercell, and band edges in the primitive cell, in our DFT code (144 atoms): 34 s on one H200.", "r²SCAN in our DFT code: both charges' relaxations, the points of both curves, and the searches for lower electronic states (144 atoms): 1,691 s on 32 vCPUs (AMD EPYC 9755).", "r²SCAN relaxation of the perfect supercell, and band edges in the primitive cell, in our DFT code (144 atoms): 17 s on 32 vCPUs (AMD EPYC)."]}